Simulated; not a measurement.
{"formula": "Rb2Pt3Te4", "space_group": "Fmmm", "property": "Bader charges", "method": {"name": "r²SCAN+rVV10, with Bader's analysis of the density", "program": "our DFT code", "known_error": "In our tests on over 100 crystals, our DFT code's and VASP's mean charges of an element differed by 0.01 e in the median, and by about 0.3 e at most, in perchlorates, where our DFT code's match a calculation with all the electrons."}, "notes": ["Sites are numbered by element in the order of the structure's list, and are given only where an element's atoms differ by 0.05 e or more.", "A Bader charge is not an oxidation state: in a salt it's usually smaller, and in an alloy it also counts how the atoms share the space.", "Our own script averages the atoms' charges, and gives any maximum of the density on a bond between two like atoms of a non-metal or metalloid to those atoms.", "The values leave out spin–orbit coupling.", "The remaining notes are on the crystal's structure and ground state.", "Without spin–orbit coupling, a narrow gap in r²SCAN+rVV10 of a compound of Sb, Te, Hg or Tl can be too wide as well as too narrow."], "values": {"mean_charges_e": {"Rb": 0.81, "Pt": -0.48, "Te": -0.04}, "charges_of_unlike_sites_e": {"Pt1": -0.54, "Pt2": -0.45}, "mean_basin_volumes_Å3": {"Rb": 28.9, "Pt": 25.8, "Te": 35.9}}, "structure": {"cell": {"a": 6.736, "b": 12.269, "c": 13.482}, "sites": [["Rb", "8i", 0, 0, 0.3667], ["Pt", "4a", 0, 0, 0], ["Pt", "8e", 0.25, 0.25, 0], ["Te", "16m", 0, 0.1626, 0.1267]], "relaxed_in": "r²SCAN+rVV10", "starting_structure": "a calculated one from the Alexandria database"}, "ground_state": {"method": "r²SCAN+rVV10", "program": "our DFT code", "energy_above_hull_meV_per_atom": 32, "magnetic_order": "none"}, "run_times": {"this_property": ["Our DFT code, r²SCAN+rVV10 single point with Bader charges (9 atoms, 160 k-points): 53 s on 4 vCPUs (Intel Xeon)."]}}